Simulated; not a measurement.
{"material": "amorphous Ti₇₅Ta₂₅ oxide", "family": "optical oxide films and glasses", "design": {"base": "Ti", "second": "Ta", "second_percent": 25, "third": null, "third_percent": 0, "fourth": null, "fourth_percent": 0}, "nominal_atomic_percent": {"O": 68.0, "Ta": 8.0, "Ti": 24.0}, "method": "One cell of this glass, which learned potentials quenched from the melt and DFT then relaxed. One cell's values scatter about the glass's. Springs kept the hot anions from pairing. So fast a quench leaves more disorder than a real glass has, and the composition may really crystallise or unmix. VASP then calculated the cells in r²SCAN+rVV10 at one k-point, without spin. A learned potential proposes how the ions follow a strain or a field, and directions in which it slides are pinned. That can leave one cell's modulus a fifth too high. The moduli are Voigt's averages, an upper bound. Neighbours are counted within 1.32 times the cation's usual distance to its three nearest anions, and their means are over the cations. The mean bond length averages each kind of bond's median. The formation energy is from the elements' crystals and molecules, with no correction. The electrons' responses are plain r²SCAN's. The spectrum is of independent electrons on a finer mesh, with the empty bands raised by HSE06's shift. Tauc's line is fitted where α is 30,000 to 200,000 per cm, and no gap is given where it ends well below the cells' lowest transitions. The index is at 633 nm, from ε∞ in a finite field, with that spectrum's dispersion.", "check_against_measurements": {"summary": "Against measurements on dense films and bulk glasses of oxides and oxynitrides, this method's mean error, and its root-mean-square error in a change, were: density 1% low and 5% (45 cases); Young's modulus 18% low and 21% (29 cases); index 1% high and 3% (34 cases); dielectric constant κ 3% low and 37% (76 cases); Tauc gap 13% low and 23% (31 cases, and 1 with no value). Over amorphous materials of all sorts, they were 1% high and 2% for 50 bond lengths, and 1% high and 13% for 53 coordination numbers. No formation energy or thermal conductivity was compared.", "properties": {"density": {"bar": "met", "least_change_taken_as_resolved": "12%"}, "Young's modulus": {"bar": "missed, with an error in a change of 21% (23% among films), against a bar of 11% and 64% for predicting no change", "least_change_taken_as_resolved": "26%"}, "refractive index": {"bar": "missed, with an error in a change of 4.1% among films, against a bar of 3.5% and 19% for predicting no change", "least_change_taken_as_resolved": "7%"}, "dielectric constant κ": {"bar": "missed, with an error in a change of 37% (45% among films), against a bar of 15% and 90% for predicting no change", "least_change_taken_as_resolved": "57%"}, "Tauc gap": {"bar": "missed, with an error in a change of 23%, against a bar of 9% and 39% for predicting no change", "least_change_taken_as_resolved": "26%"}, "mean bond length": {"bar": "missed, with an error in a change of 2.7% among films, against a bar of 2% and 22% for predicting no change", "least_change_taken_as_resolved": "4%"}, "mean coordination number": {"bar": "missed, with an error in a change of 13% (15% among films), against a bar of 10% and 69% for predicting no change", "least_change_taken_as_resolved": "17%"}}}, "atoms_in_the_cell": {"O": 68, "Ta": 8, "Ti": 24}, "density_g_per_cm3": 5.075, "youngs_modulus_gpa": 110.237, "mean_coordination": 5.594, "mean_bond_length_angstrom": 1.937, "formation_energy_ev_per_atom": -3.215, "static_dielectric_constant": 21.354, "refractive_index": 2.32, "tauc_gap_ev": 4.233, "bulk_modulus_gpa": 87.377, "shear_modulus_gpa": 42.736, "electronic_dielectric_constant": 5.09, "hse06_gap_between_levels_at_gamma_ev": 4.228, "failures": [], "structure_from_the_learned_potential": {"cubic_cell_side_angstrom": 10.634, "positions_angstrom": {"O": [[5.546, 6.033, 5.047], [5.709, 9.682, 1.439], [3.273, 0.09, 8.627], [0.766, 3.853, 9.478], [9.109, 8.294, 9.265], [3.307, 0.35, 0.942], [2.02, 3.468, 3.286], [8.334, 7.152, 4.43], [7.263, 3.565, 0.199], [9.062, 7.784, 6.614], [2.874, 5.596, 5.22], [4.706, 4.486, 9.792], [0.933, 7.132, 8.348], [3.561, 2.823, 5.824], [0.515, 8.911, 5.207], [3.652, 8.369, 1.603], [9.679, 5.207, 2.228], [4.683, 3.34, 2.605], [1.288, 1.376, 10.032], [9.161, 5.469, 9.953], [5.067, 0.548, 3.632], [9.796, 2.667, 1.036], [2.59, 10.059, 3.505], [0.682, 3.462, 5.401], [4.476, 8.518, 4.743], [6.278, 4.425, 7.914], [7.314, 9.716, 4.435], [1.179, 8.181, 2.235], [2.313, 8.46, 9.976], [2.278, 5.785, 10.034], [2.842, 8.109, 6.925], [7.333, 2.102, 2.574], [7.239, 6.87, 8.353], [2.305, 0.333, 6.128], [10.131, 5.234, 7.5], [5.993, 3.032, 5.139], [9.691, 8.748, 3.144], [7.175, 2.272, 8.053], [6.291, 8.763, 6.726], [0.053, 5.912, 4.693], [8.04, 4.863, 5.716], [0.666, 9.789, 8.116], [7.503, 10.383, 8.786], [1.561, 5.616, 2.214], [7.182, 4.705, 2.896], [5.16, 0.531, 6.411], [6.689, 8.56, 10.255], [0.437, 9.883, 0.081], [4.432, 7.249, 9.77], [4.305, 2.502, 8.596], [8.574, 7.489, 1.238], [10.342, 1.609, 7.048], [10.016, 0.306, 4.5], [0.449, 0.615, 2.176], [2.749, 3.343, 0.512], [9.633, 3.122, 3.629], [9.44, 1.441, 9.331], [2.6, 5.05, 7.775], [5.978, 1.328, 10.327], [8.655, 10.075, 6.68], [2.053, 2.635, 7.771], [4.539, 6.516, 7.484], [0.323, 7.022, 0.264], [8.275, 2.058, 5.903], [6.143, 7.239, 2.562], [8.482, 0.108, 0.846], [6.46, 6.152, 0.072], [3.915, 5.994, 1.49]], "Ta": [[5.41, 7.708, 0.905], [0.383, 4.466, 3.541], [3.186, 4.296, 2.011], [0.759, 9.816, 3.299], [3.629, 1.303, 7.107], [2.937, 3.831, 9.258], [8.95, 8.979, 4.964], [8.279, 3.55, 1.778]], "Ti": [[4.105, 6.895, 5.689], [7.067, 3.515, 6.466], [8.527, 1.012, 7.717], [4.036, 10.145, 2.332], [5.792, 2.242, 3.528], [7.72, 8.734, 7.846], [2.924, 7.045, 8.604], [2.335, 10.434, 10.132], [6.086, 2.94, 9.491], [1.577, 9.39, 6.624], [5.671, 9.739, 5.298], [6.903, 10.418, 0.057], [2.282, 7.087, 1.029], [10.087, 7.1, 1.983], [2.33, 4.055, 6.11], [9.939, 1.988, 5.194], [9.41, 6.022, 6.076], [8.082, 6.905, 10.165], [0.262, 8.561, 9.466], [0.196, 5.6, 9.242], [5.695, 5.953, 8.843], [6.881, 6.185, 3.844], [10.103, 0.898, 0.608], [0.399, 2.206, 8.707]]}}, "structure_relaxed_by_dft": {"cubic_cell_side_angstrom": 10.643, "positions_angstrom": {"O": [[5.577, 6.037, 5.071], [5.691, 9.703, 1.416], [3.284, 0.076, 8.642], [0.763, 3.846, 9.484], [9.113, 8.311, 9.292], [3.301, 0.396, 0.948], [2.046, 3.478, 3.278], [8.322, 7.154, 4.437], [7.275, 3.59, 0.188], [9.047, 7.763, 6.628], [2.892, 5.603, 5.249], [4.711, 4.484, 9.814], [0.931, 7.144, 8.358], [3.554, 2.822, 5.844], [0.493, 8.907, 5.23], [3.632, 8.428, 1.562], [9.727, 5.182, 2.186], [4.713, 3.385, 2.581], [1.302, 1.372, 10.025], [9.172, 5.489, 9.921], [5.069, 0.562, 3.625], [9.797, 2.654, 1.008], [2.589, 10.065, 3.495], [0.685, 3.477, 5.389], [4.478, 8.527, 4.762], [6.306, 4.427, 7.932], [7.329, 9.756, 4.444], [1.175, 8.191, 2.245], [2.302, 8.454, 9.978], [2.263, 5.789, 10.045], [2.843, 8.102, 6.95], [7.331, 2.115, 2.562], [7.23, 6.893, 8.377], [2.299, 0.315, 6.144], [10.199, 5.223, 7.483], [5.989, 3.055, 5.127], [9.692, 8.754, 3.16], [7.193, 2.267, 8.068], [6.298, 8.774, 6.722], [0.036, 5.924, 4.676], [8.085, 4.818, 5.76], [0.659, 9.804, 8.129], [7.481, 10.39, 8.777], [1.577, 5.639, 2.225], [7.239, 4.743, 2.893], [5.167, 0.535, 6.418], [6.699, 8.563, 10.269], [0.459, 9.889, 0.083], [4.432, 7.261, 9.775], [4.315, 2.499, 8.6], [8.572, 7.442, 1.277], [10.328, 1.66, 7.047], [10.043, 0.31, 4.526], [0.42, 0.599, 2.186], [2.742, 3.338, 0.513], [9.647, 3.124, 3.613], [9.476, 1.369, 9.328], [2.596, 5.046, 7.804], [5.989, 1.337, 10.35], [8.7, 10.066, 6.704], [2.056, 2.618, 7.791], [4.543, 6.494, 7.504], [0.326, 7.037, 0.274], [8.252, 2.02, 5.886], [6.105, 7.277, 2.567], [8.492, 0.087, 0.831], [6.464, 6.167, 0.081], [3.906, 6.048, 1.478]], "Ta": [[5.394, 7.731, 0.888], [0.402, 4.469, 3.534], [3.196, 4.32, 1.996], [0.752, 9.82, 3.326], [3.623, 1.295, 7.121], [2.941, 3.81, 9.279], [8.949, 8.976, 4.982], [8.295, 3.56, 1.769]], "Ti": [[4.132, 6.904, 5.712], [7.065, 3.494, 6.474], [8.536, 1.004, 7.718], [4.033, 10.188, 2.327], [5.793, 2.258, 3.52], [7.716, 8.734, 7.859], [2.932, 7.031, 8.61], [2.342, 10.443, 10.152], [6.092, 2.939, 9.504], [1.568, 9.382, 6.642], [5.677, 9.762, 5.295], [6.909, 10.423, 0.05], [2.283, 7.126, 1.022], [10.105, 7.092, 2.007], [2.326, 4.063, 6.13], [9.925, 2.005, 5.18], [9.428, 6.005, 6.087], [8.097, 6.92, 10.191], [0.26, 8.571, 9.476], [0.213, 5.603, 9.241], [5.711, 5.94, 8.864], [6.867, 6.222, 3.819], [10.113, 0.888, 0.607], [0.39, 2.206, 8.703]]}}, "run_times": ["melt and quench on the learned potential PET-MAD-S 1.6 (with VASP's single points, to correct its pressure), 6 runs (100 atoms): 5,771 to 8,855 s each on 4 vCPUs (AMD EPYC).", "r²SCAN+rVV10 relaxation in VASP, 6 runs (100 atoms): 538 to 2,302 s each on 16 vCPUs (AMD EPYC, Intel Xeon).", "r²SCAN response to a field in VASP, 4 runs (100 atoms): 1,622 to 2,335 s each on 16 vCPUs (AMD EPYC).", "r²SCAN+rVV10 force constants in VASP, 4 runs (100 atoms): 566 to 874 s each on 16 vCPUs (AMD EPYC, Intel Xeon).", "r²SCAN+rVV10 elastic constants in VASP, 6 runs (100 atoms): 1,072 to 2,740 s each on 16 vCPUs (AMD EPYC, Intel Xeon).", "HSE06 levels in VASP, 4 runs (100 atoms): 188 to 280 s each on 16 vCPUs (AMD EPYC, Intel Xeon).", "r²SCAN optical spectrum in VASP, 4 runs (100 atoms): 549 to 1,086 s each on 16 vCPUs (AMD EPYC)."]}